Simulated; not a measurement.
{"formula": "Ba2Au3Zn4Al", "space_group": "P-4m2", "property": "plasma frequency and Fermi velocity", "method": {"name": "r²SCAN", "program": "The DFT code and BoltzTraP2 26.3.1", "known_error": "In our tests on 28 metals, its plasma frequencies missed the measured ones by 13% in the median and were mostly too high, most of all in the magnets Fe and FeSn, at 1.7 and 2.6 times the measured."}, "notes": ["BoltzTraP2 interpolated the bands from 1507 irreducible k-points. The sums over the Fermi surface are at 300 K, without spin–orbit coupling. The plasma frequency is Drude's, unscreened. All electrons are taken to have one mean free path λ, which isn't calculated. Correlations that make electrons heavier are left out."], "values": {"plasma_frequency_eV": 4.03, "rms_fermi_velocity_1e5_m_per_s": 5.33, "resistivity_times_mean_free_path_1e-16_ohm_m2": 18.1, "lowest_plasma_frequency_eV": 2.75, "highest_plasma_frequency_eV": 4.54, "resistivity_times_mean_free_path_along_best_axis_1e-16_ohm_m2": 14.4, "resistivity_times_mean_free_path_along_worst_axis_1e-16_ohm_m2": 36.9}, "structure": {"cell": {"a": 4.528, "c": 10.991}, "sites": [["Ba", "2g", 0, 0.5, 0.2511], ["Au", "1a", 0, 0, 0], ["Au", "2g", 0, 0.5, 0.6264], ["Zn", "1c", 0.5, 0.5, 0.5], ["Zn", "1d", 0, 0, 0.5], ["Zn", "2g", 0, 0.5, 0.8748], ["Al", "1b", 0.5, 0.5, 0]], "relaxed_in": "r²SCAN", "starting_structure": "a calculated one from the Alexandria database"}, "ground_state": {"method": "r²SCAN", "program": "dft", "energy_above_hull_meV_per_atom": 60, "magnetic_order": "none"}, "notes_on_the_results": {"notes": ["The plasma frequency is 4.54 eV in the ab plane and 2.75 along c, with a root mean square of 4.03. On their own k-mesh, these sums have 0.49 states per eV and atom at the Fermi level.", "The resistivity times λ is 14.4 × 10⁻¹⁶ Ω m² in the ab plane and 36.9 along c, with a harmonic mean of 18.1."]}, "run_times": {"this_property": ["r²SCAN single point with band energies (10 atoms, 196 k-points, bands at 42 k-points): 30 s on 4 vCPUs (AMD EPYC).", "r²SCAN single point with band energies, 9 runs (10 atoms, 196 k-points): from 14 s (bands at 105 k-points) to 40 s (bands at 320 k-points) on 16 vCPUs (AMD EPYC), summing to 4.6 min.", "BoltzTraP2, band interpolation and Boltzmann transport, 5 runs (10 atoms, 8 bands): from 4 s (42 irreducible k-points) to 18 s (1,507 irreducible k-points) on 4 vCPUs (Intel Xeon), summing to 41 s.", "Together these used 78 vCPU-minutes."]}}